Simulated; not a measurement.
{"property": "hyperfine couplings of a paramagnetic defect, as ESR and ENDOR would see them", "host": "cubic BN", "formula": "BN", "defect": "B on a site of N", "symbol": "B_N", "charge": 1, "spin_S": "1/2", "method": "Every coupling is calculated by DFT, and not measured, in the plane-wave PAW program VASP 6.6.1 (a patched build), with the tensors as in Szász, Hornos, Marsman and Gali (Phys. Rev. B 88, 075202). Each is under its method's name: the screened hybrid HSE06; DD-PBE0, an unscreened hybrid with a share of 1/ε∞ = 0.224 of exact exchange (with ε∞ from r²SCAN in our DFT code); the meta-GGA r²SCAN; or the GGA PBEsol. With less exact exchange a trapped carrier tends to spread further. The cell has 216 sites, on r²SCAN's lattice from our DFT code, with the Γ point alone, a cutoff of 400 eV and the PAW files B and N. The starting structure and the spin came from an earlier search over sites, shapes and spins, in r²SCAN and HSE06 in our DFT code. HSE06 relaxed it at that spin, aiming at forces under 0.05 eV/Å. Each method was then made self-consistent at that one structure and spin, from HSE06's orbitals. The contact term includes VASP's perturbative term for the core's polarisation at B and N, which VASP finds with a GGA's potential in every method. The calculation is scalar-relativistic, with no spin–orbit coupling, and so has no g shift and no orbital term. It has no vibrations either. Nuclear spins, moments and abundances are from EasySpin's table, after Stone (IAEA INDC(NDS)-0658 and 0650).", "lab_check": "For nuclei other than transition-metal guests' own, the method passed its check against 73 measured couplings of 45 centres: HSE06's median error in a coupling's size was 7%, with 65 within 30%. DD-PBE0's was 7%, r²SCAN's 10% and PBEsol's 19%. HSE06's median error in 16 measured quadrupole couplings' sizes was 8%, and 58 of 71 centres had the point group of their source's model. Signs weren't checked, and many of the measured values were read from abstracts or from others' tables. Another 8 measured centres have no finished calculation.", "known_error": "In tests in HSE06 on a few centres, the largest coupling of the atom with the most spin changed by up to 7% in a cell twice as large (5 centres, in SiC, AlN, Si₃N₄ and HfO₂), by up to 3% with a higher cutoff and finer grids (9 centres), and by under 1% when relaxed further (10). In the first two of those tests, weaker couplings changed by up to 11% and 6%. All of those were at the Γ point. For five more centres in smaller cells of InGaZnO₄, In₂O₃ and ZnO, three of them at a mean-value point, the higher cutoff and finer grids changed none by over 4%. In narrower gaps the spin reaches further, and the errors are larger: for Se⁺ in Si, in PBEsol, 512 sites on a mesh changed the nearest Si's coupling by about 20%, and a weaker one by over a factor of two. Each PAW file was tested on a few small radicals or free ions, against all-electron X2C in PySCF in the same functional, with the coupling's operator by our own code. Each isotope below has VASP's error in a for the worst test with s-like spin, and for the worst with pure p or d spin, whose a comes from polarisation alone, where there was such a test. Those errors are percentages of the all-electron HSE06 value, and a positive one lies on the side away from zero. With p or d spin, much of r²SCAN's and PBEsol's difference from HSE06 in a is this error in the core's treatment, so b and the atoms' spins compare the functionals more fairly. The field gradients weren't tested in that way. Quadrupole couplings of B, Zn, Ga, Ge and In may be somewhat off. Searching 47 defects again, with three times the random moves, found a state that was over 0.1 eV lower at 5 of their 154 stable charges (3%), all in oxides.", "definitions": "Couplings are for H = S·A·I, with the state's whole spin S, and include the sign of the isotope's magnetic moment. The isotropic part a is the contact term. The axial part b is half of the dipolar principal value of largest size, so an axial tensor has a + 2b along its axis and a − b across it. At g = 2, 28.0 MHz splits a line by 1 mT. Vzz is the electric field gradient's principal value of largest size, and η is |Vxx − Vyy|/|Vzz|. In the methods other than HSE06, b and Vzz are from the principal values whose axes lie nearest to HSE06's. An atom's spin is the net spin, in electrons, of all the space that is nearer to it than to any other atom, so a vacancy's is shared among its neighbours. The parts by angular momentum are those within its PAW sphere, which misses much of a diffuse orbital and can take in some of a neighbour's. Places are in Å from the defect's middle. They and the axes are in the Cartesian frame of the primitive cell below. A small v is a vacancy.", "notes": ["Another state, with S = 3/2, was relaxed too, and in HSE06 lies 0.02 eV below this one, which is too close to tell which is the ground state."], "structure_in_HSE06": {"in_words": "One B lies on a 4-fold site of N, with 4 B at 1.60 to 2.09 Å.", "atoms_as_element_x_y_z_spin": ["B 0.00 0.00 0.00 0.36", "B 0.87 0.73 -1.13 0.04", "B -1.14 0.73 0.88 0.04", "B 0.86 -1.22 0.88 0.22", "B -1.18 -1.26 -1.17 0.00"]}, "spin_on_all_atoms_by_element": {"HSE06": {"B": 0.73, "N": 0.27}, "DD-PBE0": {"B": 0.73, "N": 0.27}, "r²SCAN": {"B": 0.7, "N": 0.3}, "PBEsol": {"B": 0.68, "N": 0.32}}, "isotopes": {"¹¹B": {"I": "3/2", "γ/2π_MHz/T": 13.663, "Q_barn": 0.04059, "natural_abundance_percent": 80.1, "tests_on_radicals": {"with s-like spin": {"all_electron_a_in_HSE06_MHz": 375, "VASP's_error_percent": {"HSE06": 1, "r²SCAN": 2, "PBEsol": 4}}, "with pure p spin": {"all_electron_a_in_HSE06_MHz": -22.0, "VASP's_error_percent": {"HSE06": 99, "r²SCAN": -81, "PBEsol": 5}}, "VASP's_error_in_b_in_HSE06_percent": 2}}, "¹⁴N": {"I": "1", "γ/2π_MHz/T": 3.078, "Q_barn": 0.02044, "natural_abundance_percent": 99.632, "tests_on_radicals": {"with s-like spin": {"all_electron_a_in_HSE06_MHz": 127, "VASP's_error_percent": {"HSE06": 2, "r²SCAN": 13, "PBEsol": 5}}, "with pure p spin": {"all_electron_a_in_HSE06_MHz": 26.2, "VASP's_error_percent": {"HSE06": 6, "r²SCAN": 67, "PBEsol": 22}}, "VASP's_error_in_b_in_HSE06_percent": 3}}}, "about_the_shells": "No symmetry was imposed on the runs. The approximate point group has those of the crystal's operations that keep the nearby atoms within 0.07 Å (0.2 Å in a flexible network, if its bonds match), and the main spins and their couplings within 15%, in HSE06 or on a mesh if one was run. Spins and tensors are averaged over it, since the supercell and its k-point often have less symmetry than the defect. Where they split like nuclei by more than that, the group found is too low. A shell is the nuclei of one element that lie about as far from the defect's middle and whose principal values match within about 5% of the largest, by symmetry or by chance. Its values are their mean, and its place, neighbours and axis are those of one of them. Only the defect's own atoms, those with the most spin and the most strongly coupled are given, and none that lies nearly as close to the defect's image in the next cell. The values are for one frozen structure, whose spin can be gathered on fewer atoms than ESR finds. A real centre that hops or tunnels between like distortions shows their average, and one on another of the host's sites may differ.", "approximate_point_group": "Cs", "shells": [{"nucleus": "¹¹B", "count": 1, "role": "the defect's own and the one with the most spin in HSE06", "place_Å": "0.00 0.00 0.00", "neighbours": "3 B at 1.60 to 1.73 Å", "spin_on_each_atom": {"HSE06": 0.36, "DD-PBE0": 0.358, "r²SCAN": 0.347, "PBEsol": 0.327}, "spin_in_its_sphere_in_HSE06": {"s": 0.012, "p": 0.278}, "isotropic_a_MHz": {"HSE06": 2.44, "DD-PBE0": 3.19, "r²SCAN": 36.9, "PBEsol": 12.3}, "core's_part_of_a_in_HSE06_MHz": -47.2, "axial_b_MHz": {"HSE06": 37.1, "DD-PBE0": 36.8, "r²SCAN": 36.9, "PBEsol": 31.8}, "principal_values_in_HSE06_MHz": [76.6, -35.6, -33.7], "axis_of_b_in_HSE06": "-0.41 0.81 -0.41", "quadrupole_coupling_eQVzz/h_MHz": {"HSE06": -5.77, "DD-PBE0": -5.74, "r²SCAN": -5.61, "PBEsol": -5.2}, "η_in_HSE06": 0.97}, {"nucleus": "¹¹B", "count": 1, "place_Å": "0.86 -1.22 0.88", "from_the_nearest_atom_with_the_most_spin_Å": 1.73, "neighbours": "3 N at 1.52 to 1.54 Å and 1 B at 1.73 Å", "spin_on_each_atom": {"HSE06": 0.224, "DD-PBE0": 0.222, "r²SCAN": 0.215, "PBEsol": 0.193}, "spin_in_its_sphere_in_HSE06": {"s": 0.018, "p": 0.157}, "isotropic_a_MHz": {"HSE06": 56.3, "DD-PBE0": 55.6, "r²SCAN": 68.6, "PBEsol": 45.9}, "core's_part_of_a_in_HSE06_MHz": -26.2, "axial_b_MHz": {"HSE06": 23.2, "DD-PBE0": 23.0, "r²SCAN": 23.0, "PBEsol": 19.7}, "principal_values_in_HSE06_MHz": [103, 33.3, 33.0], "axis_of_b_in_HSE06": "-0.57 0.59 -0.57", "quadrupole_coupling_eQVzz/h_MHz": {"HSE06": 0.87, "DD-PBE0": 0.85, "r²SCAN": 0.74, "PBEsol": 0.54}, "η_in_HSE06": 0.38}, {"nucleus": "¹¹B", "count": 2, "place_Å": "-1.14 0.73 0.88", "from_the_nearest_atom_with_the_most_spin_Å": 1.61, "neighbours": "3 N at 1.52 to 1.58 Å and 1 B at 1.61 Å", "spin_on_each_atom": {"HSE06": 0.044, "DD-PBE0": 0.044, "r²SCAN": 0.041, "PBEsol": 0.043}, "spin_in_its_sphere_in_HSE06": {"s": 0.003, "p": 0.029}, "isotropic_a_MHz": {"HSE06": 9.57, "DD-PBE0": 9.29, "r²SCAN": 6.26, "PBEsol": 6.9}, "core's_part_of_a_in_HSE06_MHz": -4.74, "axial_b_MHz": {"HSE06": 6.16, "DD-PBE0": 6.12, "r²SCAN": 6.04, "PBEsol": 5.4}, "principal_values_in_HSE06_MHz": [21.9, 3.95, 2.86], "axis_of_b_in_HSE06": "0.64 -0.46 -0.61", "quadrupole_coupling_eQVzz/h_MHz": {"HSE06": -1.46, "DD-PBE0": -1.47, "r²SCAN": -1.6, "PBEsol": -1.57}, "η_in_HSE06": 0.47}, {"nucleus": "¹⁴N", "count": 1, "place_Å": "1.68 -0.20 1.69", "from_the_nearest_atom_with_the_most_spin_Å": 2.39, "neighbours": "4 B at 1.54 to 1.59 Å", "spin_on_each_atom": {"HSE06": 0.046, "DD-PBE0": 0.046, "r²SCAN": 0.047, "PBEsol": 0.044}, "spin_in_its_sphere_in_HSE06": {"s": 0.003, "p": 0.034}, "isotropic_a_MHz": {"HSE06": 8.37, "DD-PBE0": 8.2, "r²SCAN": 9.98, "PBEsol": 6.67}, "core's_part_of_a_in_HSE06_MHz": -2.6, "axial_b_MHz": {"HSE06": 3.1, "DD-PBE0": 3.09, "r²SCAN": 3.2, "PBEsol": 2.87}, "principal_values_in_HSE06_MHz": [14.6, 5.28, 5.27], "axis_of_b_in_HSE06": "0.69 -0.22 0.69", "quadrupole_coupling_eQVzz/h_MHz": {"HSE06": 0.73, "DD-PBE0": 0.73, "r²SCAN": 0.74, "PBEsol": 0.68}, "η_in_HSE06": 0.76}, {"nucleus": "¹¹B", "count": 1, "place_Å": "2.60 -1.12 2.61", "from_the_nearest_atom_with_the_most_spin_Å": 3.85, "neighbours": "4 N at 1.55 to 1.59 Å", "spin_on_each_atom": {"HSE06": 0.014, "DD-PBE0": 0.015, "r²SCAN": 0.015, "PBEsol": 0.015}, "spin_in_its_sphere_in_HSE06": {"s": 0.002, "p": 0.011}, "isotropic_a_MHz": {"HSE06": 8.03, "DD-PBE0": 8.06, "r²SCAN": 8.76, "PBEsol": 7.16}, "core's_part_of_a_in_HSE06_MHz": -1.65, "axial_b_MHz": {"HSE06": 2.08, "DD-PBE0": 2.09, "r²SCAN": 2.15, "PBEsol": 2.02}, "principal_values_in_HSE06_MHz": [12.2, 6.1, 5.79], "axis_of_b_in_HSE06": "0.58 -0.57 0.58", "quadrupole_coupling_eQVzz/h_MHz": {"HSE06": 0.53, "DD-PBE0": 0.53, "r²SCAN": 0.53, "PBEsol": 0.49}, "η_in_HSE06": 0.17}, {"nucleus": "¹⁴N", "count": 2, "place_Å": "-0.11 1.62 -1.95", "from_the_nearest_atom_with_the_most_spin_Å": 2.54, "neighbours": "4 B at 1.55 to 1.57 Å", "spin_on_each_atom": {"HSE06": 0.039, "DD-PBE0": 0.039, "r²SCAN": 0.042, "PBEsol": 0.042}, "spin_in_its_sphere_in_HSE06": {"s": 0.003, "p": 0.029}, "isotropic_a_MHz": {"HSE06": 7.06, "DD-PBE0": 6.94, "r²SCAN": 8.4, "PBEsol": 5.59}, "core's_part_of_a_in_HSE06_MHz": -2.23, "axial_b_MHz": {"HSE06": 2.49, "DD-PBE0": 2.5, "r²SCAN": 2.71, "PBEsol": 2.6}, "principal_values_in_HSE06_MHz": [12.0, 4.6, 4.53], "axis_of_b_in_HSE06": "0.20 -0.68 0.71", "quadrupole_coupling_eQVzz/h_MHz": {"HSE06": 0.23, "DD-PBE0": 0.23, "r²SCAN": 0.23, "PBEsol": 0.22}, "η_in_HSE06": 0.32}, {"nucleus": "¹¹B", "count": 2, "place_Å": "2.60 -2.93 0.80", "from_the_nearest_atom_with_the_most_spin_Å": 4.0, "neighbours": "4 N at 1.55 to 1.57 Å", "spin_on_each_atom": {"HSE06": 0.012, "DD-PBE0": 0.012, "r²SCAN": 0.012, "PBEsol": 0.012}, "spin_in_its_sphere_in_HSE06": {"s": 0.002, "p": 0.009}, "isotropic_a_MHz": {"HSE06": 6.66, "DD-PBE0": 6.7, "r²SCAN": 7.12, "PBEsol": 5.98}, "core's_part_of_a_in_HSE06_MHz": -1.38, "axial_b_MHz": {"HSE06": 1.8, "DD-PBE0": 1.8, "r²SCAN": 1.85, "PBEsol": 1.81}, "principal_values_in_HSE06_MHz": [10.3, 5.03, 4.71], "axis_of_b_in_HSE06": "0.60 -0.60 0.53", "quadrupole_coupling_eQVzz/h_MHz": {"HSE06": 0.32, "DD-PBE0": 0.31, "r²SCAN": 0.31, "PBEsol": 0.28}, "η_in_HSE06": 0.49}, {"nucleus": "¹⁴N", "count": 2, "place_Å": "1.69 -2.02 -0.11", "from_the_nearest_atom_with_the_most_spin_Å": 2.64, "neighbours": "4 B at 1.52 to 1.58 Å", "spin_on_each_atom": {"HSE06": 0.036, "DD-PBE0": 0.036, "r²SCAN": 0.037, "PBEsol": 0.038}, "spin_in_its_sphere_in_HSE06": {"s": 0.002, "p": 0.026}, "isotropic_a_MHz": {"HSE06": 3.89, "DD-PBE0": 3.76, "r²SCAN": 5.43, "PBEsol": 2.58}, "core's_part_of_a_in_HSE06_MHz": -2.13, "axial_b_MHz": {"HSE06": 2.57, "DD-PBE0": 2.58, "r²SCAN": 2.66, "PBEsol": 2.54}, "principal_values_in_HSE06_MHz": [9.04, 1.33, 1.3], "axis_of_b_in_HSE06": "-0.68 0.71 -0.18", "quadrupole_coupling_eQVzz/h_MHz": {"HSE06": 0.25, "DD-PBE0": 0.26, "r²SCAN": 0.27, "PBEsol": 0.31}, "η_in_HSE06": 0.91}], "agreement_between_methods": {"about": "Each is against HSE06. The overlap is 1 − Σ|s − s′|/Σ(|s| + |s′|) over all atoms, and is 1 where their spins are the same. The counts and the mean are over the shells above that have a principal value of 5 MHz or more in HSE06, and the mean is of the changes' sizes, in the principal value whose axis lies nearest to that of HSE06's largest. DD-PBE0 has nearly HSE06's share of exact exchange in this host, so their agreement is little test.", "DD-PBE0": {"overlap_of_the_atoms'_spins": 1.0, "shells_with_the_same_sign_of_a": "8 of 8", "same_strongest_shell": true, "mean_change_in_the_largest_principal_value_percent": 1}, "r²SCAN": {"overlap_of_the_atoms'_spins": 0.96, "shells_with_the_same_sign_of_a": "8 of 8", "same_strongest_shell": true, "mean_change_in_the_largest_principal_value_percent": 16}, "PBEsol": {"overlap_of_the_atoms'_spins": 0.93, "shells_with_the_same_sign_of_a": "8 of 8", "same_strongest_shell": true, "mean_change_in_the_largest_principal_value_percent": 12}}, "host_crystal": {"space_group": "F-43m", "primitive_cell_Å": ["1.8049 -1.8049 0.0000", "-1.8049 0.0000 -1.8049", "1.8049 1.8049 0.0000"], "supercell_matrix": [[-3, 0, 3], [-3, 0, -3], [-3, -6, -3]], "nearest_image_Å": 10.8}, "run_times": ["a rough start in PBEsol or PBEsol+U, an HSE06 relaxation, and the couplings in HSE06 and then in the three other methods, in VASP (216 atoms): 2,124 s on 16 vCPUs (AMD EPYC).", "a rough start in PBEsol or PBEsol+U and an HSE06 relaxation of the other state, in VASP (216 atoms): 912 s on 16 vCPUs (AMD EPYC)."]}